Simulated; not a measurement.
{"formula": "Na2ThPuF8", "space_group": "I-4m2", "property": "band gap", "method": {"name": "HSE06, without phonons or spin–orbit coupling", "program": "dft", "known_error": "We have no test on such magnets, and in our tests on four magnetic dioxides of actinides HSE06 missed the measured gap by 0.3 eV on average."}, "notes": ["The least direct gap is taken within one spin.", "HSE06 with spin–orbit coupling isn't set up here for magnets.", "Spin–orbit coupling, which is left out, splits a partly filled f shell, and may change this gap markedly.", "Coordinates of k are in the reciprocal axes of the conventional cell.", "The remaining notes are on the crystal's structure and ground state.", "A partly filled 5f shell has several states in r²SCAN, and a calculation can end in one that is up to 0.1 eV per atom above the lowest, with another gap and another ranking of the magnetic orders. In our tests, r²SCAN's volumes for metals with moments on plutonium ran from 6% too small to 10% too large.", "The ground state's moments on plutonium are the spins alone, without the orbital moments that spin–orbit coupling brings. The real moments on plutonium, and their order, may be quite different, and in many such metals they vanish.", "DFT can miss strong correlation in the 5f bands of plutonium, so the real states at the Fermi level may be quite different.", "Without a U, r²SCAN can turn an insulating oxide or halide with moments into a metal.", "r²SCAN can give a metal moments that are too large, or that the real one lacks, and can choose the wrong order."], "caution": "The crystal's structure or ground state is in some doubt; see the notes after the results.", "structure": {"cell": {"a": 5.621, "c": 11.299}, "sites": [["Na", "2a", 0, 0, 0], ["Na", "2c", 0, 0.5, 0.25], ["Th", "2b", 0, 0, 0.5], ["Pu", "2d", 0, 0.5, 0.75], ["F", "16j", 0.2399, 0.2437, 0.3799]], "relaxed_in": "r²SCAN", "starting_structure": "a calculated one from the Alexandria database"}, "values": {"band_gap_eV": 0.8, "gap_type": "indirect, but nearly direct", "valence_top_at": "zone-boundary point k = (0, 0, 1)", "conduction_bottom_at": "Γ", "least_direct_gap_eV": 0.83, "least_direct_gap_at": "Γ", "band_gap_with_spin_orbit_eV": null}, "ground_state": {"method": "r²SCAN", "program": "dft", "energy_above_hull_meV_per_atom": 44, "band_gap_eV": 0.0, "band_gap_with_spin_orbit_eV": 0.0, "magnetic_order": "ferromagnetic", "kind_of_order_is_decided_in_this_method": false}, "notes_on_the_results": {"notes": ["Both edges belong to the majority spin.", "The structure was relaxed as a metal's, since r²SCAN leaves it no gap.", "The remaining notes are on the crystal's structure and ground state.", "The magnetic order is undecided, since the lowest states are too close to rank with confidence.", "Spin–orbit coupling takes the ground state's density of states at the Fermi level from 0.06 to 0.00 per eV per atom."]}, "run_times": {"this_property": ["HSE06 single point with band energies, 3 runs (12 atoms, 75 k-points, spin-polarised): from 3.3 min (bands at 7 k-points) to 3.6 min (bands at 3 k-points) on 16 vCPUs (Intel Xeon), summing to 10 min.", "PBEsol+U single point, 2 runs (12 atoms, 16 k-points, spin-polarised): 11 to 13 s each on 4 vCPUs (Intel Xeon).", "PBEsol+U search for the lowest filling of the orbitals (12 atoms, 16 k-points, spin-polarised, light settings): 24 s on 4 vCPUs (Intel Xeon).", "Together these used 2.8 vCPU-hours."]}}